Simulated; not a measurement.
{"formula": "Na5CoO2Te", "space_group": "P4/mmm", "property": "effective masses", "method": {"name": "r²SCAN without spin–orbit coupling or phonons, as the bare bands' conductivity masses, averaged over each edge's carriers at 300 K", "program": "The DFT code and BoltzTraP2 26.3.1", "known_error": "We have no test on magnets or on bands as narrow as its holes', whose masses depend strongly on the functional, and whose real carriers often hop as small polarons."}, "notes": ["A carrier's mass is the harmonic mean over directions.", "The distance to the next band is the least at one k-point, among the states within 0.1 eV of the edge.", "Spin–orbit coupling on its heavy atoms can change the masses markedly.", "The moments are held in their order, which a real crystal may have lost at 300 K. Another order, even of nearly the same energy, can halve or double a heavy mass.", "Values are capped at 50 mₑ. A heavier mass is only rough, and the interpolation's noise can make it far too light.", "The remaining notes are on the crystal's structure and ground state.", "r²SCAN can choose the wrong magnetic order, or give one to a crystal that really has none."], "caution": "Some of these results are doubtful; see the notes after them.", "structure": {"cell": {"a": 4.746, "c": 8.155}, "sites": [["Na", "1a", 0, 0, 0], ["Na", "4i", 0, 0.5, 0.2663], ["Co", "1b", 0, 0, 0.5], ["O", "2g", 0, 0, 0.2871], ["Te", "1c", 0.5, 0.5, 0]], "relaxed_in": "r²SCAN", "starting_structure": "a calculated one from the Alexandria database"}, "values": {"electron_mass_mₑ": 0.76, "electron_masses_by_direction_mₑ": {"in the ab plane": 0.66, "along c": 1.1}, "electron_density_of_states_mass_mₑ": 1.2, "effective_density_of_conduction_states_at_300_K_per_cm3": 3.5e+19, "distance_to_the_next_conduction_band_of_its_spin_eV": 0.07, "hole_mass_mₑ": 31, "hole_masses_by_direction_mₑ": {"in the ab plane": 24, "along c": "over 50"}, "hole_density_of_states_mass_mₑ": 16, "effective_density_of_valence_states_at_300_K_per_cm3": 1.6e+21, "distance_to_the_next_valence_band_of_its_spin_eV": 0.0}, "ground_state": {"method": "r²SCAN", "program": "dft", "energy_above_hull_meV_per_atom": 0, "magnetic_order": "antiferromagnetic"}, "notes_on_the_results": {"notes": ["Holes: 23.7 mₑ in the ab plane and 91 along c, with a harmonic mean of 31.5. Their density-of-states mass, with all bands and valleys, is 15.9 mₑ. At the edge's own wavevector, the next band of its spin lies 0.06 eV lower. Among the states within 0.1 eV of the edge, that vertical distance falls to zero.", "The gap of these bands, 1.08 eV, is well under HSE06's, 2.57, but HSE06 can overstate the gaps of such compounds, so either may be the nearer.", "The magnetic cell is twice as large as the crystal's primitive cell. That folds the bands, so the next band can be the same one, brought from another wavevector.", "The remaining notes are on the crystal's structure and ground state.", "Without a U, the gap in r²SCAN of a compound with moments on an open d shell can be several times too narrow."]}, "run_times": {"this_property": ["r²SCAN single point with band energies, 7 runs (18 atoms, 128 k-points, spin-polarised): from 10 s (bands at 1 k-point) to 85 s (bands at 320 k-points) on 16 vCPUs (Intel Xeon), summing to 3.8 min.", "BoltzTraP2, band interpolation and Boltzmann transport (18 atoms, 8 bands, 195 irreducible k-points): 6 s on 4 vCPUs (Intel Xeon).", "Together these used 61 vCPU-minutes."]}}